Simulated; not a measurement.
{"formula": "Rb2MgV3F12", "space_group": "C2/m", "property": "magnetocrystalline anisotropy and orbital moments", "method": {"name": "r²SCAN with spin–orbit coupling, by second variation with a local stand-in for r²SCAN's exchange–correlation kernel in the spins' response", "program": "dft", "known_error": "On 20 ferromagnetic metals in our tests, given their measured structures and orders, it had the measured easy direction for 15 and the anisotropy constant within a factor of two for 10, but another order can reverse its sign."}, "notes": ["These values belong to the calculated collinear order, which may well not be the real one, and another order would have others.", "The finest k-mesh has 1,000 points, with 155 empty bands and a smearing of 0.1 eV.", "An element's sites are numbered as they come in the structure.", "The remaining notes are on the crystal's structure and ground state.", "r²SCAN+U can choose the wrong magnetic order, or give one to a crystal that really has none.", "With a U, an order of the d orbitals can distort a crystal far more than it really does."], "caution": "Some of these results are doubtful; see the notes after them.", "structure": {"cell": {"a": 12.617, "b": 7.297, "c": 7.313, "beta": 124.45}, "sites": [["Rb", "4i", 0.3711, 0, 0.6368], ["Mg", "2a", 0, 0, 0], ["V", "2c", 0, 0, 0.5], ["V", "4e", 0.25, 0.25, 0], ["F", "4i", 0.064, 0, 0.3176], ["F", "4i", 0.3218, 0, 0.0793], ["F", "8j", 0.1244, 0.1933, 0.6738], ["F", "8j", 0.1255, 0.196, 0.0748]], "relaxed_in": "r²SCAN+U (U = 1 eV on V)", "starting_structure": "a calculated one from the Alexandria database"}, "values": {"anisotropy_constant_MJ_per_m3": null}, "ground_state": {"method": "r²SCAN+U", "program": "dft", "energy_above_hull_meV_per_atom": 9, "magnetic_order": "ferromagnetic", "kind_of_order_is_decided_in_this_method": false}, "notes_on_the_results": {"notes": ["None of the figures below is given as a value, since r²SCAN loses the gap that the crystal has in its ground state.", "Spin–orbit coupling is added to the collinear state by second variation. In r²SCAN the spin moments within atomic spheres are V2 1.83, V1 1.66 μB. This calculation leaves out the U, so its moments and gap differ from the ground state's. The net spin moment gives μ₀M = 0.29 T.", "The easiest direction comes out as [0.24 0 1]. Spins along b cost 0.189 meV per magnetic atom more, and along [301], the hardest, 0.209. The barrier between the first two is K = 0.327 MJ/m³, to within about 0.369 from the k-points and their smearing.", "Orbital moments within atomic spheres, in second variation, with the spins along [0.24 0 1] and then along b, and positive where parallel to the atom's spin: V2 −0.023 and −0.047; V1 −0.142 and −0.037 μB.", "The remaining notes are on the crystal's structure and ground state.", "The crystal's structure is within 0.1 Å of space group R-3m.", "The crystal's relaxation began in space group R-3m with 18 atoms in the primitive cell, and didn't keep that symmetry.", "The magnetic order is undecided, since an order that lay near or below parallel spins in rougher runs has no final run on this structure.", "The ground state's Fermi level lies about 0.2 eV above a gap of about 0.5 eV, with 1 electron between them for every 18 atoms, and about 0.3 eV below a gap of about 1.2 eV, with 2 holes between them for every 18 atoms.", "The crystal comes out as a metal with its U, which suits insulators: a U favours moments, and an order of charges or orbitals that would open a gap can be missed."]}, "run_times": {"this_property": ["r²SCAN single point with force-theorem magnetic anisotropy, 3 runs (18 atoms, spin-polarised): from 69 s (60 k-points) to 8.0 min (5×5×5 k-mesh, 10×10×10 k-mesh for the non-self-consistent bands) on 16 vCPUs (Intel Xeon), summing to 11 min.", "pymatgen, Ewald sums of magnetic dipoles: 2 s on 4 vCPUs (AMD EPYC).", "Together these used 3.1 vCPU-hours."]}}